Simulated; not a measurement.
{"formula": "Nd3AgSiSe7", "space_group": "P6_3", "property": "band gap under pressure", "method": {"name": "r²SCAN+rVV10, from cells of slightly less and more volume with the shape and atoms relaxed, at 0 K", "program": "our DFT code", "known_error": "In our tests of r²SCAN on nine mostly stiff crystals without moments, the gap's dE/d ln V was on average 1.0 eV from the measured one and its dE/dP 7 meV per GPa, though a soft crystal's error per GPa can be many times that; none of those tests used our PAW files with 4f in the core."}, "notes": ["With 4f held in the core, the band edges are those of the other electrons, and the real crystal may have a 4f level between them.", "The remaining notes are on the crystal's structure and ground state.", "Nd is calculated as trivalent, with its 4f electrons held in the core, so their moment and levels are left out. Its PAW file is pslibrary's, regenerated with an added f projector that was set by agreement with VASP.", "r²SCAN+rVV10 puts Cu's and Ag's filled d levels too high, so such a compound's gap is typically 0.6 to 1.1 eV too narrow, and can close."], "caution": "Some of these results are doubtful; see the notes after them.", "values": {"gap_slope_with_pressure_meV_per_GPa": -24.2, "gap_slope_with_log_volume_eV": 1.53, "least_direct_gap_slope_with_log_volume_eV": 0.83, "hydrostatic_bulk_modulus_GPa": 63.4}, "structure": {"cell": {"a": 10.673, "c": 6.009}, "sites": [["Ag", "2a", 0, 0, 0], ["Nd", "6c", 0.127, 0.358, 0.0452], ["Si", "2b", "1/3", "2/3", 0.6351], ["Se", "2b", "1/3", "2/3", 0.2614], ["Se", "6c", 0.0956, 0.2703, 0.5295], ["Se", "6c", 0.1081, 0.5855, 0.7837]], "relaxed_in": "r²SCAN+rVV10", "starting_structure": "a calculated one from the Materials Project"}, "ground_state": {"method": "r²SCAN+rVV10", "program": "our DFT code", "energy_above_hull_meV_per_atom": 0, "band_gap_eV": 1.69, "magnetic_order_without_4f_moments": "none"}, "notes_on_the_results": {"notes": ["With 2% less and more volume (steps of 0.02 in ln V), and the shape and atoms relaxed, the pressure changes by +1.32 and −1.21 GPa, which is a bulk modulus of 63.4 GPa. Each 1% of volume changes a by 0.36% and c by 0.29%.", "The r²SCAN+rVV10 gap changes by −32 meV when squeezed and by +30 meV when stretched, so dE/d ln V is 1.53 eV and dE/dP is −24.2 meV per GPa.", "The least direct gap changes by −17 meV when squeezed and by +16 meV when stretched, so its dE/d ln V is 0.83 eV and its dE/dP is −13.2 meV per GPa.", "A slope of under 1 eV in the volume is within the method's error, so even its sign is unsure."]}, "run_times": {"this_property": ["Our DFT code, r²SCAN+rVV10 relaxation in a fixed cell, 7 runs (24 atoms, 96 k-points): from 30 s (1 step) to 71 s (5 steps) on 16 vCPUs (AMD EPYC), summing to 5.6 min.", "Our DFT code, r²SCAN+rVV10 single point with band energies, 3 runs (24 atoms, 36 k-points, bands at 36 k-points): 25 to 45 s each on 16 vCPUs (AMD EPYC), summing to 1.7 min.", "Together these used 2.0 vCPU-hours."]}}